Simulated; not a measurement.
{"property": "migration barrier, by several methods", "host": "TiO2", "host_structure": "anatase", "defect": "interstitial C", "charge": 4, "unpaired_electrons": 0, "definition": "The highest point of the lowest path that was found on which the guest can travel without end in at least one direction, counted from the defect's lowest form (a form is a relaxed local minimum), at a fixed charge and spin. As for diffusion in equilibrium, the path needn't pass through that form, though a guest that starts there has to get out of it first. The guest may take a host atom's site while that atom stays beside it (within 3.3 Å for the lowest form, unless the path has a lower one, and about 4.7 Å on the way, or 0.3 Å more in the larger cell). It leaves out the energy to form the defect, and any trapping at others. That path is r²SCAN's, for travel in all three dimensions. A rough first look in r²SCAN tried the charges +4, +2, 0 and −2. This one was taken as the lowest of those over part of the gap. It needn't be the stable one at a given Fermi level.", "in_every_method": "The structures are r²SCAN's, in fixed supercells on the host's r²SCAN lattice, and the other methods' values are at those. A method shares the doubts of those that it builds on. There is no zero-point, thermal or spin–orbit term, and the two functionals have no added dispersion term. The values are for supercells with no spin polarisation, and a state with opposite moments on two parts of the defect can be lower. A charged cell has a uniform background, and no correction, which would nearly cancel in a barrier.", "check_against_measurements": "The only measured barriers of interstitials in oxides were of H, Li and He in TiO₂, SnO₂ and In₂O₃. The methods agreed far better with each other than with those. The search can miss a lower form or path, which no later method would mend, and a measured barrier can include trapping or be along a harder direction.", "methods": [{"method": "r²SCAN", "program": "dft", "how": "Plane-wave PAW DFT, on the host's r²SCAN lattice, with the supercell fixed and all atoms free. Forms were relaxed from many starts and joined by climbing-image elastic bands, in r²SCAN at 420 eV, in 96 sites with one mean-value k-point. The search then went on from its low forms and hops in 216 sites with one mean-value k-point. In all it took 103 relaxations and 71 bands in r²SCAN. r²SCAN's barrier is from single points on the deciding structures, at 520 eV with 2×2×2 k-points. Those runs were made earlier, and aren't among the times below.", "known_error": "It missed 5 measured barriers in oxides by 0.42 eV on average (at worst 1.16 too low).", "barrier_eV": 1.41}, {"method": "HSE06", "program": "dft", "how": "r²SCAN's value, plus the change from r²SCAN to HSE06 in self-consistent single points, in 96 sites at 520 eV with one mean-value k-point.", "known_error": "It missed 5 measured barriers in oxides by 0.44 eV on average (at worst 1.17 too low).", "barrier_eV": 1.26}, {"method": "RPA+ on r²SCAN's orbitals", "program": "dft", "how": "r²SCAN's value, plus the change from r²SCAN to exact exchange with random-phase correlation and a local short-range correction, evaluated once on r²SCAN's orbitals. That is for the whole cell of 96 sites at 500 eV, without the cores' correlation, at the one k-point (½, ½, 0).", "known_error": "It missed 5 measured barriers in oxides by 0.47 eV on average (at worst 1.16 too low). Another k-point moved its change by up to 0.24 eV in a test with a small gap, and by 0.03 or less in four others.", "barrier_eV": 1.41, "each_run_with_its_scf": ["25.3 minutes on 32 vCPUs, with 27 GiB", "27.8 minutes on 32 vCPUs, with 27 GiB"]}, {"method": "RPA+ on HSE06's orbitals", "program": "dft", "how": "HSE06's value, plus the change from HSE06 to exact exchange with random-phase correlation and a local short-range correction, evaluated once on HSE06's orbitals. That is for the whole cell of 96 sites at 500 eV, without the cores' correlation, at the one k-point (½, ½, 0).", "known_error": "It missed 5 measured barriers in oxides by 0.47 eV on average (at worst 1.16 too low). Other k-points moved its change by up to 0.05 eV in five hops in Si and Ge.", "barrier_eV": 1.38, "each_run_with_its_scf": ["29.3 minutes on 32 vCPUs, with 36 GiB", "30.1 minutes on 32 vCPUs, with 36 GiB"]}, {"method": "CCSD(T) embedded in RPA+", "program": "dft", "how": "The value in RPA+ on HSE06's orbitals, plus the change when coupled cluster with singles, doubles and perturbative triples replaces it for 80 electrons on and around 1 C, 5 O and 5 Ti, in the same cell and at the same k-point. It keeps about 8 to 11 virtual natural orbitals for each occupied one, with an MP2 correction for more. The rest of the crystal stays in RPA+.", "known_error": "It missed 5 measured barriers in oxides by 0.46 eV on average (at worst 1.13 too low). A larger region or more virtual orbitals moved it by up to 0.03 eV in five simple closed-shell hops.", "barrier_eV": 1.36, "each_run_with_its_scf_and_rpa": ["115.1 minutes on 60 vCPUs, with 43 GiB", "104.0 minutes on 60 vCPUs, with 43 GiB"]}], "warnings_in_those_runs": {"correlation_precision": "With these settings, the correlated method runs partly below double precision."}, "structures": {"about": "r²SCAN's places in the smaller cell, in Å, of the atoms near the change, at the minimum and then at the saddle, where like atoms are paired by nearness. The saddle needn't lie beside the minimum, so the arrows needn't show a single hop, and an atom's periodic image may be nearer to the guest than the place that is shown. A star marks CCSD(T)'s region.", "unit_cell_ang": [[3.778, 0.0, 0.0], [0.0, 3.778, 0.0], [0.0, 0.0, 9.583]], "supercell_ang": [[-7.556, -7.556, 0.0], [7.556, -7.556, 0.0], [0.0, 7.556, 9.583]], "atoms": ["C* 0.00 0.00 0.00 → -0.37 0.62 1.08", "O* 0.50 0.00 2.78 → 0.31 0.03 2.03", "O* 0.53 -1.16 0.10 → 0.53 -2.07 0.32", "O* 0.53 1.16 0.10 → 0.41 1.64 0.40", "O* -1.28 0.00 -0.21 → -1.13 0.02 0.17", "O* -1.27 1.97 1.83 → -1.26 1.70 1.83", "Ti* 0.53 -1.91 2.50 → 0.54 -2.02 2.25", "Ti* 0.53 1.91 2.50 → 0.67 2.15 2.49", "Ti* 2.60 -1.87 -0.10 → 2.42 -1.92 -0.07", "Ti* -1.56 -2.11 -0.07 → -1.40 -2.03 0.02", "Ti* 0.52 0.00 4.77 → 0.52 -0.02 4.92", "Ti -1.56 2.10 -0.07 → -1.56 2.16 -0.20", "O 0.53 1.90 4.35 → 0.57 1.81 4.27", "O 0.53 -1.91 4.35 → 0.54 -1.75 4.18", "O 2.33 -1.91 1.82 → 2.42 -1.88 1.92", "O -1.27 -1.97 1.83 → -1.38 -2.06 1.96", "O 2.78 0.00 -0.53 → 2.38 -0.02 -0.45", "O 2.26 -3.74 -0.46 → 2.45 -3.79 -0.49", "O -1.18 -3.82 -0.46 → -1.44 -3.81 -0.47", "O 2.33 1.91 1.81 → 2.42 1.96 1.93", "O 0.53 0.00 -2.85 → 0.54 0.05 -2.85", "O -1.42 -1.84 -1.99 → -1.39 -1.76 -1.91", "O 2.42 -1.88 -2.07 → 2.44 -1.89 -2.06", "O -1.35 0.00 5.13 → -1.38 0.04 5.14", "O 0.54 -3.81 2.76 → 0.58 -3.80 2.75", "Ti -1.41 0.00 -2.64 → -1.36 -0.02 -2.62", "O 2.39 0.00 5.14 → 2.42 0.00 5.15", "O -1.42 1.84 -1.99 → -1.43 1.82 -1.99", "Ti 2.60 1.86 -0.10 → 2.51 1.85 -0.07", "O -3.30 2.00 0.31 → -3.29 1.95 0.34"]}, "run_times": ["r²SCAN single point, in the DFT code, 2 runs (97 atoms): 11 s each on 16 vCPUs (AMD EPYC).", "HSE06 single point, in the DFT code, 2 runs (97 atoms): 60 s each on 16 vCPUs (AMD EPYC).", "RPA+ single point on r²SCAN's orbitals, in the DFT code, 2 runs (97 atoms): 1,522 to 1,668 s each on 32 vCPUs (AMD EPYC).", "RPA+ single point on HSE06's orbitals, in the DFT code, 2 runs (97 atoms): 1,758 to 1,810 s each on 32 vCPUs (AMD EPYC).", "CCSD(T) within RPA+ single point on HSE06's orbitals, in the DFT code, 2 runs (97 atoms): 6,245 to 6,906 s each on 60 vCPUs (Intel Xeon)."]}